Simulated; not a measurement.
{"formula": "Mg5Ni4Ag", "space_group": "P4/mmm", "property": "relaxed structure and formation energy", "method": {"name": "r²SCAN", "program": "dft", "known_error": "On magnetic metals in our tests, it missed measured formation enthalpies by 0.08 eV per atom and volumes by 2% on average. Its competing phases and elements may have used any of our builds. Put on one zero, their energies agreed within 0.13 meV per atom in nine of ten, but about one magnetic run in fifty ended in another state."}, "notes": ["A learned potential took the relaxation's first steps, and DFT finished it. No distortion of lower symmetry was looked for, except any that an order of spins or orbitals brings, so the crystal may be unstable against one.", "The hull is built from a list of measured and predicted phases of these elements, in the same method. Most of those were relaxed by a learned potential and then loosely by DFT, which in a few left the potential's cell as it was.", "In our tests the cohesive energies of 22 transition metals missed by 0.4 eV per atom on average, and a compound carries its elements' errors in proportion.", "The states at the Fermi level are averaged over about 0.1 eV.", "A label such as Mg1 counts that element's sites, in the structure's order.", "The formation energy is relative to hcp Mg, ferromagnetic fcc Ni and fcc Ag.", "Our list of phases has no other structure of this formula, so none was compared."], "caution": "Some of these results are doubtful; see the notes after them.", "values": {"formation_energy_eV_per_atom": -0.106, "energy_above_hull_meV_per_atom": 52, "cohesive_energy_eV_per_atom": 3.11, "band_gap_eV": 0.0, "states_at_fermi_level_per_eV_per_atom": 0.32, "unenhanced_sommerfeld_coefficient_mJ_per_K2_per_mol_of_atoms": 0.75, "density_g_per_cm3": 5.28, "volume_Å3_per_atom": 14.59, "magnetic_order": "antiferromagnetic", "kind_of_order_is_decided_in_this_method": false, "net_moment_μB_per_formula_unit": 0.0, "dimensions_of_bonding": 3, "is_polar": false, "nearest_neighbours_Å": {"Mg–Ni": 2.61, "Mg–Ag": 2.89}, "neighbours": {"Mg1": "8 Ni at 2.61 Å and 6 Mg at 3.02 Å", "Mg2": "8 Ni (4 at 2.61 and 4 at 2.62 Å) and 6 Mg (5 at 3.02 and 1 at 3.05 Å)", "Mg3": "4 Ni at 2.64 Å, 4 Ag at 2.89 Å and 5 Mg (4 at 3.02 and 1 at 3.05 Å)", "Ni1": "8 Mg (4 at 2.61 and 4 at 2.62 Å) and 6 Ni (1 at 3.00 and 5 at 3.02 Å)", "Ni2": "8 Mg (4 at 2.61 and 4 at 2.64 Å) and 5 Ni at 3.02 Å", "Ag": "8 Mg at 2.89 Å and 4 Ag at 3.02 Å [cuboctahedron]"}, "shortest_distances_of_other_pairs_Å": {"Ni–Ag": 3.5}, "lowest_mixture_of_other_formulas": [{"formula": "Mg2Ni", "space_group": "P6_222", "share_of_atoms": 0.4, "formation_energy_eV_per_atom": -0.123, "structure_is_from": "the Materials Project"}, {"formula": "MgNi2", "space_group": "P6_3/mmc", "share_of_atoms": 0.4, "formation_energy_eV_per_atom": -0.167, "structure_is_from": "the Materials Project"}, {"formula": "MgAg", "space_group": "Pm-3m", "share_of_atoms": 0.2, "formation_energy_eV_per_atom": -0.211, "structure_is_from": "the Materials Project"}], "energy_above_that_mixture_meV_per_atom": 52}, "structure": {"cell": {"a": 3.015, "c": 16.045}, "sites": [["Mg", "1a", 0, 0, 0], ["Mg", "2g", 0, 0, 0.1884], ["Mg", "2g", 0, 0, 0.3784], ["Ni", "2h", 0.5, 0.5, 0.0936], ["Ni", "2h", 0.5, 0.5, 0.2818], ["Ag", "1d", 0.5, 0.5, 0.5]], "relaxed_in": "r²SCAN", "before_relaxation": {"source": "a calculated one from the Alexandria database", "space_group": "P4/mmm", "cell": {"a": 3.06, "c": 16.052}, "sites": [["Mg", "1a", 0, 0, 0], ["Mg", "2g", 0, 0, 0.1883], ["Mg", "2g", 0, 0, 0.378], ["Ni", "2h", 0.5, 0.5, 0.0936], ["Ni", "2h", 0.5, 0.5, 0.2816], ["Ag", "1d", 0.5, 0.5, 0.5]]}}, "notes_on_the_results": {"notes": ["The magnetic order is undecided, since the lowest states are too close to rank with confidence. DFT often gives a metal weak moments that the real one lacks, so this one's may not be real."]}, "run_times": {"relaxation_and_ground_state": ["The learned potential PET-OMat, first guess at the structure, which DFT may not use (10 atoms): 9 s on 4 vCPUs (AMD EPYC).", "r²SCAN single point, 5 runs (10 atoms): from 9 s (288 k-points, light settings) to 26 s (576 k-points, spin-polarised) on 4 vCPUs (AMD EPYC), summing to 83 s.", "r²SCAN single point, 13 runs (spin-polarised): from 14 s (20 atoms, 144 k-points, light settings) to 70 s (40 atoms, 72 k-points, light settings) on 16 vCPUs (AMD EPYC), summing to 6.8 min.", "r²SCAN relaxation, 2 runs (288 k-points, spin-polarised, 5 steps): 17 s (10 atoms) and 60 s (20 atoms) on 16 vCPUs (AMD EPYC).", "r²SCAN single point with band energies (20 atoms, 288 k-points, bands at 119 k-points, spin-polarised): 67 s on 16 vCPUs (AMD EPYC).", "Together these used 2.6 vCPU-hours."]}}